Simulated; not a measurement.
{"formula": "Zr4W3", "space_group": "P6/mmm", "property": "Bader charges", "method": {"name": "r²SCAN, with Bader's analysis of the density", "program": "our DFT code", "known_error": "In our tests on over 100 crystals, our DFT code's and VASP's mean charges of an element differed by 0.01 e in the median, and by about 0.3 e at most, in perchlorates, where our DFT code's match a calculation with all the electrons."}, "notes": ["Sites are numbered by element in the order of the structure's list, and are given only where an element's atoms differ by 0.05 e or more.", "A Bader charge is not an oxidation state: in a salt it's usually smaller, and in an alloy it also counts how the atoms share the space.", "Our own script averages the atoms' charges, and gives any maximum of the density on a bond between two like atoms of a non-metal or metalloid to those atoms.", "Electrons between the atoms, as in an electride, count as an atom's unless the density has a maximum there.", "The values leave out spin–orbit coupling."], "values": {"mean_charges_e": {"Zr": 0.83, "W": -1.11}, "charges_of_unlike_sites_e": {"Zr1": 0.94, "Zr2": 0.73}, "mean_basin_volumes_Å3": {"Zr": 17.4, "W": 22.8}}, "structure": {"cell": {"a": 5.308, "c": 5.65}, "sites": [["Zr", "2c", "1/3", "2/3", 0], ["Zr", "2e", 0, 0, 0.2353], ["W", "3g", 0.5, 0, 0.5]], "relaxed_in": "r²SCAN", "starting_structure": "a calculated one from the Alexandria database"}, "ground_state": {"method": "r²SCAN", "program": "our DFT code", "energy_above_hull_meV_per_atom": 114, "magnetic_order": "none"}, "run_times": {"this_property": ["Our DFT code, r²SCAN single point with Bader charges (7 atoms, 900 k-points): 29 s on 4 vCPUs (Intel Xeon)."]}}